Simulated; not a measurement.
{"material": "A free film of tetragonal (P4₂/nmc) ZrO2 with (100) faces, 7 layers of cations thick, at its crystal's own lattice, bare", "series": ["A free film of tetragonal (P4₂/nmc) ZrO2 with (100) faces, at its crystal's own lattice, bare. What changes is the thickness.", "A free film of a compound in the phase tetragonal (P4₂/nmc) with (100) faces, 7 layers of cations thick, at its crystal's own lattice, bare. What changes is the compound.", "A free film of ZrO2 with faces that come from the fluorite cube's {110}, 7 layers of cations thick, at its crystal's own lattice, bare. What changes is the phase and its face."], "method": "Plane-wave PAW DFT in VASP 6.6.1, with static nuclei and a 600 eV cutoff, on a neutral periodic film of Zr14O28 with 14 Å of vacuum and a dipole correction. It was cut from the crystal's r²SCAN+rVV10 structure (indexed on a cell of 3.595, 3.595 and 5.204 Å at 90.0°, 90.0° and 90.0°), with a face of 5.204 × 7.189 Å at 90.0°. Energies are on a 2×1 k-mesh that is shifted off Γ. Levels are on a 2×2 one with Γ, which can miss a band's edge, and so are HSE06's energies, as differences from r²SCAN+rVV10's. One-shot HSE06 is HSE06's energy and levels on r²SCAN+rVV10's orbitals, without self-consistency. There is no vibrational energy, substrate or electrode. The learned potential PET-MAD, with an electrostatic term of ours, relaxed 205 arrangements of a face on 1 cut between the layers of cations, with the inside held, and then 31 whole films. It also relaxed 9 starts made from the forms that like films take at another thickness or strain, in a smaller cell or in a like compound. With steps from PET-MAD, r²SCAN+rVV10 relaxed 3 structures, and this is the lowest that keeps the phase. The others ended +0.00 and +0.65 eV from it. One that only DFT keeps may have little or no barrier against leaving its phase. No larger cell was searched, and no other phase unless this film or a like one fell into it. Every atom was free, with no symmetry. The other functionals' values are single points on that structure and on its crystal's. By our own marks, a film keeps its phase if at most a twentieth of its middle layers' bonds break, as few are new, and as vectors they lie within 0.3 Å of the crystal's on average, and keep 40% of the differences between their lengths. A bond that moves by over 1.2 Å counts as broken.", "known_errors": ["r²SCAN+rVV10's bare surface energies, as means over Wulff shapes, against 17 measured on oxides, nearly all by calorimetry on powders: 28% off on average (our mark is 25%), and 7 are too large in size; the changes between them are 79% off (mark 50%), and 37 of 49 go the right way. This missed our marks. The measurements disagree too: monoclinic ZrO2 has 3.45 J/m² by its heat of solution (Radha et al., 2009), and 1.93 by that of adsorbing water (Drazin and Castro, 2015).", "r²SCAN+rVV10's shifts of the outer atoms, against 18 from diffraction on TiO2, Al2O3, MgO and ZnO: 64% off on average (our mark is 40%), and 12 are too large in size; 16 of 18 have the right sign. This missed our marks.", "The crystals' ionisation energies in HSE06, one-shot or self-consistent, against 9 from photoemission on oxides and GaN: 7% off on average (our mark is 10%), and 3 are too large in size; the changes between them are 71% off (mark 50%), and 24 of 27 go the right way. This missed our marks.", "A search with twice the effort, from another seed, found a lower form, by over 0.02 J/m², in 0 of 40 bare films that keep their phase. The largest gain was 0.00 J/m², or 0% of their mean surface energy.", "The records give the forms so found, but a film with no such start may have missed as much.", "In PBEsol, Quantum ESPRESSO's energies for each area differ from VASP's by 1.1% on average, in 82 of our bare films.", "On average over the 319 of our bare ZrO2 films that had both, one-shot HSE06 differs from self-consistent HSE06 by 0.2% in the energy for each area, +0.05 eV (+0.6%) in the ionisation energy and +0.12 eV (+2.4%) in the gap."], "thickness_at_the_crystal's_density_nm": 1.26, "r²SCAN+rVV10_phase": "Of the 80 bonds that its middle has as cut, it has broken 4, and it has made 0 new. As vectors they lie 0.23 Å from the crystal's, and have 100% of the differences between their lengths. The coordination there is 6.4. So it keeps its phase.", "energies": {"about": "The film's energy over that of its crystal, for the area of its two faces, so it's their mean.", "surface_energy_J_per_m2": {"r²SCAN+rVV10": 1.739, "r²SCAN": 1.495, "PBEsol": 1.389, "LDA": 1.626, "one-shot HSE06": 1.388, "HSE06": 1.385, "spread_as_percent_of_the_main_value": 20}, "the_compound's_usual_phase": "monoclinic (P2₁/c)", "the_film's_energy_over_that_phase's_crystal_meV_per_cation": {"r²SCAN+rVV10": 640.9, "r²SCAN": 578.6, "PBEsol": 541.9, "LDA": 597.1, "one-shot HSE06": 559.5, "HSE06": 557.5}, "its_own_crystal's_part_of_that_meV_per_cation": {"r²SCAN+rVV10": 60.9, "r²SCAN": 79.8, "PBEsol": 78.7, "LDA": 54.7, "one-shot HSE06": 96.6, "HSE06": 95.3}}, "r²SCAN+rVV10_stress": {"about": "The film's stress beyond its crystal's, as the mean of its two faces. It's positive where a face would shrink, and x is along the cell's first axis.", "surface_stress_N_per_m": {"xx": -1.83, "yy": 6.8, "xy": -0.04}}, "levels_eV": {"the_top's_vacuum_over_the_bottom's": {"r²SCAN+rVV10": -0.01, "r²SCAN": -0.01, "PBEsol": -0.01, "LDA": -0.01, "HSE06": -0.01}, "about_the_edges": "Against the vacuum beside each face. The film's own edges are its last filled and first empty levels, wherever in the film they lie. The crystal's edges are those of the bulk, placed by the mean potential at the middle layers' cations, so they leave out surface states and confinement.", "the_film's_own_edges": {"r²SCAN+rVV10": {"top": {"ionisation_energy": 5.68, "electron_affinity": 1.86}, "bottom": {"ionisation_energy": 5.69, "electron_affinity": 1.87}, "gap": 3.82}, "one-shot HSE06": {"top": {"ionisation_energy": 6.43, "electron_affinity": 1.44}, "bottom": {"ionisation_energy": 6.44, "electron_affinity": 1.45}, "gap": 4.99}, "HSE06": {"top": {"ionisation_energy": 6.35, "electron_affinity": 1.48}, "bottom": {"ionisation_energy": 6.36, "electron_affinity": 1.49}, "gap": 4.87}}, "the_crystal's_edges": {"r²SCAN+rVV10": {"top": {"ionisation_energy": 6.13, "electron_affinity": 1.55}, "bottom": {"ionisation_energy": 6.14, "electron_affinity": 1.55}, "gap": 4.58}, "one-shot HSE06": {"top": {"ionisation_energy": 6.85, "electron_affinity": 1.06}, "bottom": {"ionisation_energy": 6.85, "electron_affinity": 1.07}, "gap": 5.79}, "HSE06": {"top": {"ionisation_energy": 6.78, "electron_affinity": 1.09}, "bottom": {"ionisation_energy": 6.78, "electron_affinity": 1.09}, "gap": 5.69}}}, "r²SCAN+rVV10_structure": {"about": "Coordinations are Hoppe's effective ones, with their weighted bond lengths. An anion's charge is Bader's, with its hydrogens'. A face's anions are those down to 1.2 Å under its outer layer of cations.", "space_group_within_0.05_A": "Pmm2", "its_cut_leaves_two_like_faces": true, "the_crystal": {"coordination": 6.7, "bond_A": 2.156, "bader_charge_e": 2.69, "anions": ["8 O on 4 cations at 2.23 Å, -1.34 e"]}, "layers_of_cations_from_the_top": {"coordination": [5.6, 6.7, 5.9, 7.2, 5.9, 6.7, 5.6], "bond_A": [2.119, 2.158, 2.119, 2.179, 2.119, 2.157, 2.119], "bader_charge_e": [2.62, 2.66, 2.67, 2.7, 2.67, 2.66, 2.62]}, "spacings_between_them_A": [1.271, 2.206, 1.702, 1.696, 2.213, 1.269], "their_changes_from_the_crystal's_percent": [-29.3, 22.8, -5.3, -5.6, 23.1, -29.4], "each_face's_anions_and_any_foreign_ones_inside": {"top": ["4 O on 3 cations at 2.16 Å, -1.32 e"], "bottom": ["4 O on 3 cations at 2.16 Å, -1.32 e"]}, "cell_A": [[5.204, 0.0, 0.0], [0.0, 7.189, 0.0], [0.0, 0.0, 25.0]], "fractional_positions": {"O": "0.1853 0.7500 0.7203; 0.1853 0.2500 0.7203; 0.6580 0.7502 0.7182; 0.6581 0.2502 0.7182; 0.1463 0.5000 0.6459; 0.1463 0.0000 0.6459; 0.6532 0.0002 0.6453; 0.6533 0.5002 0.6453; 0.7996 0.7502 0.5743; 0.7995 0.2501 0.5742; 0.3036 0.2500 0.5680; 0.3036 0.7500 0.5680; 0.1991 0.0000 0.5001; 0.1991 0.5000 0.5001; 0.7057 0.5003 0.5001; 0.7056 0.0002 0.5001; 0.3028 0.2499 0.4322; 0.3028 0.7499 0.4321; 0.7986 0.7503 0.4258; 0.7986 0.2503 0.4258; 0.6506 0.0002 0.3548; 0.6506 0.5002 0.3548; 0.1434 0.5000 0.3541; 0.1435 0.0000 0.3540; 0.6556 0.7502 0.2818; 0.6556 0.2502 0.2818; 0.1829 0.2500 0.2797; 0.1829 0.7500 0.2797", "Zr": "0.4050 0.5001 0.7072; 0.4050 0.0001 0.7072; 0.9149 0.7501 0.6563; 0.9149 0.2501 0.6563; 0.4882 0.0000 0.5681; 0.4882 0.5000 0.5681; 0.9965 0.7500 0.5000; 0.9965 0.2500 0.5000; 0.4876 0.9998 0.4321; 0.4876 0.4998 0.4321; 0.9125 0.7501 0.3436; 0.9124 0.2501 0.3436; 0.4024 0.0000 0.2929; 0.4024 0.5000 0.2929"}}, "run_times": ["a crystal's r²SCAN+rVV10 relaxation in VASP, with steps from PET-MAD, 10 runs (12 to 24 atoms): 274 to 1,537 s each on 16 vCPUs (AMD EPYC, Intel Xeon).", "a search of the faces with the learned potential PET-MAD, 2 runs (42 atoms): 270 to 386 s each on 16 vCPUs (AMD EPYC, Intel Xeon).", "a film's r²SCAN+rVV10 relaxation in VASP, with steps from PET-MAD, 3 runs (42 atoms): 474 to 829 s each on 16 vCPUs (AMD EPYC).", "relaxations with the learned potential PET-MAD, 3 runs (42 atoms): 40 to 68 s each on 8 vCPUs (AMD EPYC, Intel Xeon).", "a film's single points in VASP, in r²SCAN+rVV10, r²SCAN, PBEsol and the LDA, with Bader's charges by critic2 (42 atoms): 573 s on 16 vCPUs (AMD EPYC).", "a film's one-shot HSE06 single point in VASP, after one in r²SCAN+rVV10 (42 atoms): 531 s on 16 vCPUs (AMD EPYC).", "a film's HSE06 single point in VASP, after one in r²SCAN+rVV10 (42 atoms): 2,520 s on 32 vCPUs (Intel Xeon).", "a crystal's single points in VASP, in r²SCAN+rVV10, r²SCAN, PBEsol and the LDA, with Bader's charges by critic2 (12 atoms): 193 s on 8 vCPUs (AMD EPYC).", "a crystal's one-shot HSE06 single point in VASP, after one in r²SCAN+rVV10, 3 runs (12 atoms): 183 to 250 s each on 8 vCPUs (AMD EPYC).", "a crystal's HSE06 single point in VASP, after one in r²SCAN+rVV10, 3 runs (12 atoms): 925 to 1,148 s each on 32 vCPUs (AMD EPYC).", "a crystal's single points in VASP, in r²SCAN+rVV10, r²SCAN, PBEsol and the LDA, with Bader's charges by critic2, 2 runs (12 atoms): 155 to 179 s each on 16 vCPUs (AMD EPYC).", "a crystal's r²SCAN+rVV10 relaxation in VASP, with steps from PET-MAD, 2 runs (12 atoms): 330 to 446 s each on 8 vCPUs (Intel Xeon)."]}